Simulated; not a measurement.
{"material": "amorphous Ti₀.₉Ga₀.₁O₁.₉₅ on GaN", "family": "amorphous insulators on GaN and silicon carbide", "design": {"channel": "GaN", "host": "Ti", "guest": "Ga", "share": 0.1, "nitrogen": 0}, "what": "one periodic stack of amorphous Ti₀.₉Ga₀.₁O₁.₉₅ and GaN(0001), with two interfaces", "formula": "Ga124Ti34H18N120O83", "method": "Quenched from the melt with the learned potential PET-MAD, and partly relaxed in r²SCAN with the channel's inner planes held. The barriers use this stack's line-up, HSE06 edges for the channel, and dielectric-dependent PBE0 edges for the vibrating glass. The channel is two mirrored halves, whose backs are capped with hydrogen and face each other across a gap.", "check_against_measurements": {"summary": "Barriers for holes were compared with 18 photoemission values from three groups, mostly of simple oxides on GaN. A change of insulator within one group's values was 0.63 eV off, against 1.03 eV for predicting no change, but among the metal oxides alone it was hardly better than predicting no change. Barriers for electrons failed the same check (1.6 eV off, no better than no change), and oxynitrides, the interface's own dipole and the other properties are unchecked.", "properties": {"barrier for holes": {"bar": "missed, with an error in a change of 0.63 eV, where 0.5 was allowed and predicting no change gives 1.03", "least_change_taken_as_resolved": "0.65 eV"}}, "failed": {"barrier for electrons": "an error in a change of 1.63 eV, against a bar of 0.50 and 1.60 for predicting no change"}}, "known_limit": "Against 12 measured cases on GaN and SiC, ten of this method's conduction edges were within about 0.8 eV, as often high as low. MgO's was about 3 eV too low, and that of an oxide of Al and Ti 1.5 eV too high. So a change in the barrier for electrons between insulators was no better than predicting none.", "caveats": ["By our own rule, a cell is partly crystallised if its cations' strongest Bragg peak is over half a perfect crystal's. Glassy ones have 0.15 to 0.4 of it, and some lie between.", "The hybrid's gaps of these glasses can miss those of real films by about 2 eV either way. Silica's is 9.9 eV against a measured 8.9 (Afanas'ev and Stesmans, 2000), and MgO's barriers on GaN are 2.3 eV for holes and 0.1 for electrons, against a measured 1.2 and 2.8 (Supardan and colleagues, 2019)."], "against_photoemission": "This very pair wasn't compared. In the check's TiO₂ on GaN, the insulator's conduction edge over the channel's valence edge is 0.53 eV above one group's measured value, and the barrier for holes is 0.34 eV above one group's measured value. This design may miss by another amount.", "quench_ps": 13.8, "partly_crystallised": false, "strongest_bragg_peak_of_the_cations": 0.321, "barriers_ev": {"electrons": 0.901, "holes": 0.715}, "r2scan_gap_at_one_k_point_ev": 2.396, "largest_force_left_ev_angstrom": 0.126, "structure_from_learned_potential": {"lattice_angstrom": [[9.567, 5.524, 0.0], [-9.567, 5.524, 0.0], [0.0, 0.0, 45.946]], "sites_fractional": [["Ga", 0.9998, 0.5039, 0.6108], ["Ga", 0.1654, 0.8343, 0.6095], ["Ga", 0.999, 0.0011, 0.6094], ["Ga", 0.1678, 0.3351, 0.6108], ["Ga", 0.3343, 0.6655, 0.6115], ["Ga", 0.3341, 0.169, 0.6094], ["Ga", 0.5007, 0.5025, 0.6103], ["Ga", 0.6685, 0.8371, 0.6105], ["Ga", 0.4955, 0.0003, 0.6125], ["Ga", 0.6699, 0.3386, 0.6101], ["Ga", 0.8324, 0.6678, 0.6111], ["Ga", 0.8353, 0.1674, 0.6097], ["N", 0.1689, 0.6682, 0.5973], ["N", 0.3318, 0.0015, 0.5962], ["N", 0.1664, 0.1677, 0.5964], ["N", 0.3338, 0.4998, 0.5962], ["N", 0.4999, 0.8356, 0.598], ["N", 0.5014, 0.3354, 0.5963], ["N", 0.6667, 0.6692, 0.5968], ["N", 0.8331, 0.0002, 0.5953], ["N", 0.6655, 0.1675, 0.5981], ["N", 0.8342, 0.5037, 0.5959], ["N", 0.9974, 0.8331, 0.5961], ["N", 0.0018, 0.3376, 0.5973], ["Ga", 0.1672, 0.6666, 0.5545], ["Ga", 0.3334, 0.0002, 0.5541], ["Ga", 0.1666, 0.1669, 0.5541], ["Ga", 0.3335, 0.4999, 0.5542], ["Ga", 0.4999, 0.8336, 0.5549], ["Ga", 0.5003, 0.3339, 0.554], ["Ga", 0.667, 0.6671, 0.5543], ["Ga", 0.8332, 0.9995, 0.5536], ["Ga", 0.666, 0.1664, 0.5548], ["Ga", 0.8336, 0.5008, 0.554], ["Ga", 0.9993, 0.833, 0.554], ["Ga", 0.0007, 0.3342, 0.5545], ["N", 0.0, 0.5, 0.5402], ["N", 0.1667, 0.8333, 0.5402], ["N", 0.0, 0.0, 0.5402], ["N", 0.1667, 0.3333, 0.5402], ["N", 0.3333, 0.6667, 0.5402], ["N", 0.3333, 0.1667, 0.5402], ["N", 0.5, 0.5, 0.5402], ["N", 0.6667, 0.8333, 0.5402], ["N", 0.5, 0.0, 0.5402], ["N", 0.6667, 0.3333, 0.5402], ["N", 0.8333, 0.6667, 0.5402], ["N", 0.8333, 0.1667, 0.5402], ["Ga", 0.0, 0.5, 0.4976], ["Ga", 0.1667, 0.8333, 0.4976], ["Ga", 0.0, 0.0, 0.4976], ["Ga", 0.1667, 0.3333, 0.4976], ["Ga", 0.3333, 0.6667, 0.4976], ["Ga", 0.3333, 0.1667, 0.4976], ["Ga", 0.5, 0.5, 0.4976], ["Ga", 0.6667, 0.8333, 0.4976], ["Ga", 0.5, 0.0, 0.4976], ["Ga", 0.6667, 0.3333, 0.4976], ["Ga", 0.8333, 0.6667, 0.4976], ["Ga", 0.8333, 0.1667, 0.4976], ["N", 0.1667, 0.6667, 0.4837], ["N", 0.3333, 1.0, 0.4837], ["N", 0.1667, 0.1667, 0.4837], ["N", 0.3333, 0.5, 0.4837], ["N", 0.5, 0.8333, 0.4837], ["N", 0.5, 0.3333, 0.4837], ["N", 0.6667, 0.6667, 0.4837], ["N", 0.8333, 1.0, 0.4837], ["N", 0.6667, 0.1667, 0.4837], ["N", 0.8333, 0.5, 0.4837], ["N", 0.0, 0.8333, 0.4837], ["N", 1.0, 0.3333, 0.4837], ["Ga", 0.1667, 0.6667, 0.4411], ["Ga", 0.3333, 1.0, 0.4411], ["Ga", 0.1667, 0.1667, 0.4411], ["Ga", 0.3333, 0.5, 0.4411], ["Ga", 0.5, 0.8333, 0.4411], ["Ga", 0.5, 0.3333, 0.4411], ["Ga", 0.6667, 0.6667, 0.4411], ["Ga", 0.8333, 1.0, 0.4411], ["Ga", 0.6667, 0.1667, 0.4411], ["Ga", 0.8333, 0.5, 0.4411], ["Ga", 0.0, 0.8333, 0.4411], ["Ga", 1.0, 0.3333, 0.4411], ["N", 0.0, 0.5, 0.4271], ["N", 0.1667, 0.8333, 0.4271], ["N", 0.0, 0.0, 0.4271], ["N", 0.1667, 0.3333, 0.4271], ["N", 0.3333, 0.6667, 0.4271], ["N", 0.3333, 0.1667, 0.4271], ["N", 0.5, 0.5, 0.4271], ["N", 0.6667, 0.8333, 0.4271], ["N", 0.5, 0.0, 0.4271], ["N", 0.6667, 0.3333, 0.4271], ["N", 0.8333, 0.6667, 0.4271], ["N", 0.8333, 0.1667, 0.4271], ["Ga", 0.0, 0.5, 0.3846], ["Ga", 0.1667, 0.8333, 0.3846], ["Ga", 0.0, 0.0, 0.3846], ["Ga", 0.1667, 0.3333, 0.3846], ["Ga", 0.3333, 0.6667, 0.3846], ["Ga", 0.3333, 0.1667, 0.3846], ["Ga", 0.5, 0.5, 0.3846], ["Ga", 0.6667, 0.8333, 0.3846], ["Ga", 0.5, 0.0, 0.3846], ["Ga", 0.6667, 0.3333, 0.3846], ["Ga", 0.8333, 0.6667, 0.3846], ["Ga", 0.8333, 0.1667, 0.3846], ["N", 0.1667, 0.6667, 0.3706], ["N", 0.3333, 1.0, 0.3706], ["N", 0.1667, 0.1667, 0.3706], ["N", 0.3333, 0.5, 0.3706], ["N", 0.5, 0.8333, 0.3706], ["N", 0.5, 0.3333, 0.3706], ["N", 0.6667, 0.6667, 0.3706], ["N", 0.8333, 1.0, 0.3706], ["N", 0.6667, 0.1667, 0.3706], ["N", 0.8333, 0.5, 0.3706], ["N", 0.0, 0.8333, 0.3706], ["N", 1.0, 0.3333, 0.3706], ["H", 0.3333, 1.0, 0.3484], ["H", 0.1667, 0.1667, 0.3484], ["H", 0.3333, 0.5, 0.3484], ["H", 0.5, 0.8333, 0.3484], ["H", 0.6667, 0.6667, 0.3484], ["H", 0.6667, 0.1667, 0.3484], ["H", 0.8333, 0.5, 0.3484], ["H", 0.0, 0.8333, 0.3484], ["H", 1.0, 0.3333, 0.3484], ["Ga", 0.0015, 0.4969, 0.0048], ["Ga", 0.1552, 0.8292, 0.9987], ["Ga", 0.9917, 0.9951, 0.9987], ["Ga", 0.163, 0.3421, 0.9998], ["Ga", 0.3341, 0.6692, 1.0], ["Ga", 0.3331, 0.1716, 0.997], ["Ga", 0.4934, 0.4984, 0.001], ["Ga", 0.6611, 0.8329, 0.0023], ["Ga", 0.4991, 0.0021, 0.9987], ["Ga", 0.6656, 0.33, 0.9997], ["Ga", 0.8263, 0.6667, 0.002], ["Ga", 0.8257, 0.1595, 0.9993], ["N", 0.165, 0.6676, 0.0135], ["N", 0.3267, 0.9992, 0.0109], ["N", 0.1621, 0.1692, 0.0108], ["N", 0.3305, 0.5021, 0.0154], ["N", 0.4956, 0.8365, 0.0149], ["N", 0.5003, 0.3336, 0.0135], ["N", 0.6591, 0.6643, 0.0156], ["N", 0.8303, 0.9981, 0.0147], ["N", 0.6636, 0.1643, 0.0146], ["N", 0.8335, 0.5002, 0.0132], ["N", 0.9945, 0.8333, 0.0151], ["N", 0.99, 0.3261, 0.0148], ["Ga", 0.1679, 0.6681, 0.0567], ["Ga", 0.3329, 0.0003, 0.055], ["Ga", 0.1662, 0.1668, 0.0551], ["Ga", 0.3334, 0.5006, 0.057], ["Ga", 0.4996, 0.8342, 0.0567], ["Ga", 0.5, 0.3332, 0.0561], ["Ga", 0.6652, 0.6663, 0.0573], ["Ga", 0.8335, 0.9999, 0.0566], ["Ga", 0.6664, 0.1658, 0.0564], ["Ga", 0.8323, 0.4997, 0.0568], ["Ga", 0.9997, 0.834, 0.0568], ["Ga", 0.9985, 0.331, 0.0572], ["N", 0.0, 0.5, 0.0705], ["N", 0.1667, 0.8333, 0.0705], ["N", 0.0, 0.0, 0.0705], ["N", 0.1667, 0.3333, 0.0705], ["N", 0.3333, 0.6667, 0.0705], ["N", 0.3333, 0.1667, 0.0705], ["N", 0.5, 0.5, 0.0705], ["N", 0.6667, 0.8333, 0.0705], ["N", 0.5, 0.0, 0.0705], ["N", 0.6667, 0.3333, 0.0705], ["N", 0.8333, 0.6667, 0.0705], ["N", 0.8333, 0.1667, 0.0705], ["Ga", 0.0, 0.5, 0.1131], ["Ga", 0.1667, 0.8333, 0.1131], ["Ga", 0.0, 0.0, 0.1131], ["Ga", 0.1667, 0.3333, 0.1131], ["Ga", 0.3333, 0.6667, 0.1131], ["Ga", 0.3333, 0.1667, 0.1131], ["Ga", 0.5, 0.5, 0.1131], ["Ga", 0.6667, 0.8333, 0.1131], ["Ga", 0.5, 0.0, 0.1131], ["Ga", 0.6667, 0.3333, 0.1131], ["Ga", 0.8333, 0.6667, 0.1131], ["Ga", 0.8333, 0.1667, 0.1131], ["N", 0.1667, 0.6667, 0.127], ["N", 0.3333, 1.0, 0.127], ["N", 0.1667, 0.1667, 0.127], ["N", 0.3333, 0.5, 0.127], ["N", 0.5, 0.8333, 0.127], ["N", 0.5, 0.3333, 0.127], ["N", 0.6667, 0.6667, 0.127], ["N", 0.8333, 1.0, 0.127], ["N", 0.6667, 0.1667, 0.127], ["N", 0.8333, 0.5, 0.127], ["N", 0.0, 0.8333, 0.127], ["N", 1.0, 0.3333, 0.127], ["Ga", 0.1667, 0.6667, 0.1696], ["Ga", 0.3333, 1.0, 0.1696], ["Ga", 0.1667, 0.1667, 0.1696], ["Ga", 0.3333, 0.5, 0.1696], ["Ga", 0.5, 0.8333, 0.1696], ["Ga", 0.5, 0.3333, 0.1696], ["Ga", 0.6667, 0.6667, 0.1696], ["Ga", 0.8333, 1.0, 0.1696], ["Ga", 0.6667, 0.1667, 0.1696], ["Ga", 0.8333, 0.5, 0.1696], ["Ga", 0.0, 0.8333, 0.1696], ["Ga", 1.0, 0.3333, 0.1696], ["N", 0.0, 0.5, 0.1835], ["N", 0.1667, 0.8333, 0.1835], ["N", 0.0, 0.0, 0.1835], ["N", 0.1667, 0.3333, 0.1835], ["N", 0.3333, 0.6667, 0.1835], ["N", 0.3333, 0.1667, 0.1835], ["N", 0.5, 0.5, 0.1835], ["N", 0.6667, 0.8333, 0.1835], ["N", 0.5, 0.0, 0.1835], ["N", 0.6667, 0.3333, 0.1835], ["N", 0.8333, 0.6667, 0.1835], ["N", 0.8333, 0.1667, 0.1835], ["Ga", 0.0, 0.5, 0.2261], ["Ga", 0.1667, 0.8333, 0.2261], ["Ga", 0.0, 0.0, 0.2261], ["Ga", 0.1667, 0.3333, 0.2261], ["Ga", 0.3333, 0.6667, 0.2261], ["Ga", 0.3333, 0.1667, 0.2261], ["Ga", 0.5, 0.5, 0.2261], ["Ga", 0.6667, 0.8333, 0.2261], ["Ga", 0.5, 0.0, 0.2261], ["Ga", 0.6667, 0.3333, 0.2261], ["Ga", 0.8333, 0.6667, 0.2261], ["Ga", 0.8333, 0.1667, 0.2261], ["N", 0.1667, 0.6667, 0.24], ["N", 0.3333, 1.0, 0.24], ["N", 0.1667, 0.1667, 0.24], ["N", 0.3333, 0.5, 0.24], ["N", 0.5, 0.8333, 0.24], ["N", 0.5, 0.3333, 0.24], ["N", 0.6667, 0.6667, 0.24], ["N", 0.8333, 1.0, 0.24], ["N", 0.6667, 0.1667, 0.24], ["N", 0.8333, 0.5, 0.24], ["N", 0.0, 0.8333, 0.24], ["N", 1.0, 0.3333, 0.24], ["H", 0.3333, 1.0, 0.2622], ["H", 0.1667, 0.1667, 0.2622], ["H", 0.3333, 0.5, 0.2622], ["H", 0.5, 0.8333, 0.2622], ["H", 0.6667, 0.6667, 0.2622], ["H", 0.6667, 0.1667, 0.2622], ["H", 0.8333, 0.5, 0.2622], ["H", 0.0, 0.8333, 0.2622], ["H", 1.0, 0.3333, 0.2622], ["Ti", 0.024, 0.7623, 0.7381], ["Ti", 0.4799, 0.0306, 0.8152], ["Ti", 0.8082, 0.7923, 0.8324], ["O", 0.1051, 0.0678, 0.8647], ["O", 0.8251, 0.1323, 0.9597], ["Ti", 0.3627, 0.398, 0.7688], ["O", 0.1273, 0.6784, 0.749], ["O", 0.1538, 0.439, 0.9674], ["Ti", 0.8473, 0.0195, 0.6735], ["O", 0.0657, 0.4892, 0.8307], ["O", 0.6945, 0.8459, 0.6511], ["O", 0.9873, 0.1203, 0.9123], ["O", 0.0043, 0.1696, 0.815], ["O", 0.5828, 0.3835, 0.8599], ["Ti", 0.1045, 0.9058, 0.8696], ["O", 0.6745, 0.9977, 0.9143], ["O", 0.3655, 0.9588, 0.7141], ["O", 0.3484, 0.3458, 0.693], ["O", 0.8319, 0.6763, 0.6522], ["O", 0.1421, 0.8389, 0.6491], ["O", 0.3585, 0.2146, 0.9579], ["Ti", 0.4658, 0.1823, 0.8711], ["O", 0.4473, 0.1648, 0.8303], ["O", 0.9733, 0.7913, 0.8392], ["O", 0.8632, 0.6955, 0.7551], ["O", 0.9687, 0.512, 0.65], ["O", 0.8464, 0.2611, 0.8033], ["O", 0.7406, 0.8741, 0.8587], ["O", 0.348, 0.2387, 0.8938], ["O", 0.5555, 0.5199, 0.7587], ["O", 0.5874, 0.2267, 0.9051], ["Ti", 0.8518, 0.5076, 0.6759], ["Ti", 0.1599, 0.5324, 0.742], ["O", 0.3316, 0.6309, 0.6504], ["Ti", 0.5207, 0.3525, 0.6718], ["O", 0.8907, 0.1039, 0.756], ["Ti", 0.4959, 0.8626, 0.9349], ["Ti", 0.0482, 0.0976, 0.7397], ["O", 0.3436, 0.8678, 0.8271], ["Ti", 0.968, 0.5004, 0.9049], ["O", 0.8385, 0.371, 0.6997], ["Ti", 0.5739, 0.7097, 0.8793], ["O", 0.2637, 0.3712, 0.9216], ["O", 0.8516, 0.1406, 0.648], ["O", 0.1449, 0.7328, 0.8655], ["Ga", 0.6009, 0.4104, 0.7351], ["O", 0.3505, 0.1898, 0.6504], ["Ga", 0.7369, 0.5769, 0.7812], ["O", 0.3746, 0.8539, 0.9097], ["O", 0.0795, 0.785, 0.9617], ["O", 0.4391, 0.2505, 0.7463], ["Ga", 0.8705, 0.4063, 0.7808], ["O", 0.2978, 0.9962, 0.8747], ["O", 0.7724, 0.0741, 0.7019], ["Ti", 0.023, 0.8568, 0.6725], ["Ga", 0.515, 0.4678, 0.8343], ["Ti", 0.6364, 0.6696, 0.9421], ["O", 0.4884, 0.6797, 0.9168], ["Ti", 0.1977, 0.202, 0.6754], ["O", 0.8372, 0.8437, 0.6934], ["Ti", 0.1495, 0.214, 0.8897], ["O", 0.9731, 0.3871, 0.7495], ["O", 0.685, 0.3058, 0.9611], ["O", 0.8338, 0.1779, 0.8604], ["O", 0.6766, 0.3765, 0.6501], ["O", 0.4688, 0.5066, 0.9611], ["Ti", 0.6766, 0.0091, 0.8576], ["Ti", 0.7173, 0.5093, 0.8872], ["Ti", 0.2675, 0.5342, 0.9373], ["O", 0.6591, 0.4911, 0.6982], ["O", 0.8782, 0.4925, 0.8679], ["Ti", 0.8393, 0.007, 0.9335], ["O", 0.4965, 0.8121, 0.8662], ["O", 0.521, 0.6549, 0.6947], ["O", 0.5933, 0.495, 0.9165], ["O", 0.003, 0.0028, 0.6502], ["O", 0.78, 0.6598, 0.9631], ["Ti", 0.3487, 0.531, 0.6785], ["O", 0.7203, 0.4142, 0.7645], ["O", 0.1211, 0.3238, 0.8664], ["O", 0.442, 0.0242, 0.7762], ["O", 0.8647, 0.3305, 0.9179], ["O", 0.5152, 0.5104, 0.6509], ["O", 0.282, 0.5108, 0.7648], ["O", 0.6615, 0.1731, 0.7405], ["O", 0.7725, 0.8039, 0.9185], ["Ti", 0.6831, 0.7026, 0.6759], ["O", 0.6763, 0.6153, 0.8151], ["Ti", 0.467, 0.1008, 0.7409], ["O", 0.0385, 0.1457, 0.7003], ["Ti", 0.9496, 0.7864, 0.9389], ["O", 0.8815, 0.5936, 0.9177], ["O", 0.5275, 0.015, 0.9586], ["Ti", 0.3441, 0.8518, 0.8685], ["O", 0.3536, 0.7064, 0.9603], ["O", 0.8265, 0.9047, 0.8029], ["O", 0.655, 0.0112, 0.8171], ["O", 0.3857, 0.3823, 0.8061], ["O", 0.951, 0.9499, 0.9594], ["Ti", 0.8225, 0.2279, 0.7239], ["Ti", 0.0014, 0.6036, 0.8385], ["O", 0.1944, 0.2393, 0.7547], ["Ti", 0.6872, 0.1954, 0.9332], ["O", 0.1508, 0.556, 0.9141], ["Ti", 0.4116, 0.3417, 0.9297], ["O", 0.5342, 0.0495, 0.8627], ["O", 0.4542, 0.9907, 0.6513], ["O", 0.075, 0.9485, 0.743], ["O", 0.9794, 0.6992, 0.6988], ["O", 0.042, 0.8686, 0.9057], ["O", 0.5019, 0.2041, 0.694], ["O", 0.8995, 0.5603, 0.8034], ["O", 0.6414, 0.8228, 0.9623], ["O", 0.1881, 0.3278, 0.6508], ["Ti", 0.3646, 0.0313, 0.6787], ["O", 0.4623, 0.5591, 0.8597], ["Ti", 0.8427, 0.0823, 0.795], ["Ti", 0.9873, 0.294, 0.838], ["O", 0.7317, 0.6551, 0.8703], ["O", 0.1798, 0.0169, 0.6883], ["O", 0.2203, 0.5218, 0.706]]}, "structure_after_r2scan": {"lattice_angstrom": [[9.567, 5.524, 0.0], [-9.567, 5.524, 0.0], [0.0, 0.0, 45.946]], "sites_fractional": [["Ga", 0.0022, 0.5036, 0.6105], ["Ga", 0.1669, 0.8333, 0.6089], ["Ga", 0.0018, 0.001, 0.6095], ["Ga", 0.1708, 0.3352, 0.6111], ["Ga", 0.3365, 0.6652, 0.6115], ["Ga", 0.338, 0.1699, 0.6095], ["Ga", 0.5029, 0.5025, 0.6102], ["Ga", 0.6714, 0.8373, 0.611], ["Ga", 0.4982, 0.0001, 0.6123], ["Ga", 0.6728, 0.3391, 0.6099], ["Ga", 0.8348, 0.6678, 0.6111], ["Ga", 0.8382, 0.167, 0.6101], ["N", 0.1713, 0.6677, 0.597], ["N", 0.3341, 0.0015, 0.5963], ["N", 0.1695, 0.1681, 0.5966], ["N", 0.3361, 0.4997, 0.5962], ["N", 0.5028, 0.8355, 0.598], ["N", 0.5044, 0.3363, 0.5962], ["N", 0.6692, 0.6695, 0.5969], ["N", 0.8358, 0.0001, 0.5955], ["N", 0.6686, 0.1677, 0.5983], ["N", 0.837, 0.5043, 0.5958], ["N", 0.9992, 0.8332, 0.596], ["N", 0.0045, 0.3371, 0.5974], ["Ga", 0.1675, 0.6665, 0.5544], ["Ga", 0.3337, 0.0004, 0.5541], ["Ga", 0.167, 0.167, 0.5542], ["Ga", 0.3336, 0.4999, 0.5542], ["Ga", 0.5004, 0.8337, 0.555], ["Ga", 0.5006, 0.3341, 0.554], ["Ga", 0.6673, 0.6673, 0.5545], ["Ga", 0.8334, 0.9995, 0.5538], ["Ga", 0.6666, 0.1665, 0.5549], ["Ga", 0.8339, 0.501, 0.5539], ["Ga", 0.9992, 0.833, 0.5539], ["Ga", 0.001, 0.3341, 0.5545], ["N", 0.0, 0.5, 0.5402], ["N", 0.1667, 0.8333, 0.5402], ["N", 0.0, 0.0, 0.5402], ["N", 0.1667, 0.3333, 0.5402], ["N", 0.3333, 0.6667, 0.5402], ["N", 0.3333, 0.1667, 0.5402], ["N", 0.5, 0.5, 0.5402], ["N", 0.6667, 0.8333, 0.5402], ["N", 0.5, 0.0, 0.5402], ["N", 0.6667, 0.3333, 0.5402], ["N", 0.8333, 0.6667, 0.5402], ["N", 0.8333, 0.1667, 0.5402], ["Ga", 0.0, 0.5, 0.4976], ["Ga", 0.1667, 0.8333, 0.4976], ["Ga", 0.0, 0.0, 0.4976], ["Ga", 0.1667, 0.3333, 0.4976], ["Ga", 0.3333, 0.6667, 0.4976], ["Ga", 0.3333, 0.1667, 0.4976], ["Ga", 0.5, 0.5, 0.4976], ["Ga", 0.6667, 0.8333, 0.4976], ["Ga", 0.5, 0.0, 0.4976], ["Ga", 0.6667, 0.3333, 0.4976], ["Ga", 0.8333, 0.6667, 0.4976], ["Ga", 0.8333, 0.1667, 0.4976], ["N", 0.1667, 0.6667, 0.4837], ["N", 0.3333, 1.0, 0.4837], ["N", 0.1667, 0.1667, 0.4837], ["N", 0.3333, 0.5, 0.4837], ["N", 0.5, 0.8333, 0.4837], ["N", 0.5, 0.3333, 0.4837], ["N", 0.6667, 0.6667, 0.4837], ["N", 0.8333, 1.0, 0.4837], ["N", 0.6667, 0.1667, 0.4837], ["N", 0.8333, 0.5, 0.4837], ["N", 0.0, 0.8333, 0.4837], ["N", 1.0, 0.3333, 0.4837], ["Ga", 0.1667, 0.6667, 0.4411], ["Ga", 0.3333, 1.0, 0.4411], ["Ga", 0.1667, 0.1667, 0.4411], ["Ga", 0.3333, 0.5, 0.4411], ["Ga", 0.5, 0.8333, 0.4411], ["Ga", 0.5, 0.3333, 0.4411], ["Ga", 0.6667, 0.6667, 0.4411], ["Ga", 0.8333, 1.0, 0.4411], ["Ga", 0.6667, 0.1667, 0.4411], ["Ga", 0.8333, 0.5, 0.4411], ["Ga", 0.0, 0.8333, 0.4411], ["Ga", 1.0, 0.3333, 0.4411], ["N", 0.0, 0.5, 0.4271], ["N", 0.1667, 0.8333, 0.4271], ["N", 0.0, 0.0, 0.4271], ["N", 0.1667, 0.3333, 0.4271], ["N", 0.3333, 0.6667, 0.4271], ["N", 0.3333, 0.1667, 0.4271], ["N", 0.5, 0.5, 0.4271], ["N", 0.6667, 0.8333, 0.4271], ["N", 0.5, 0.0, 0.4271], ["N", 0.6667, 0.3333, 0.4271], ["N", 0.8333, 0.6667, 0.4271], ["N", 0.8333, 0.1667, 0.4271], ["Ga", 0.0, 0.5, 0.3846], ["Ga", 0.1667, 0.8333, 0.3846], ["Ga", 0.0, 0.0, 0.3846], ["Ga", 0.1667, 0.3333, 0.3846], ["Ga", 0.3333, 0.6667, 0.3846], ["Ga", 0.3333, 0.1667, 0.3846], ["Ga", 0.5, 0.5, 0.3846], ["Ga", 0.6667, 0.8333, 0.3846], ["Ga", 0.5, 0.0, 0.3846], ["Ga", 0.6667, 0.3333, 0.3846], ["Ga", 0.8333, 0.6667, 0.3846], ["Ga", 0.8333, 0.1667, 0.3846], ["N", 0.1667, 0.6667, 0.3706], ["N", 0.3333, 1.0, 0.3706], ["N", 0.1667, 0.1667, 0.3706], ["N", 0.3333, 0.5, 0.3706], ["N", 0.5, 0.8333, 0.3706], ["N", 0.5, 0.3333, 0.3706], ["N", 0.6667, 0.6667, 0.3706], ["N", 0.8333, 1.0, 0.3706], ["N", 0.6667, 0.1667, 0.3706], ["N", 0.8333, 0.5, 0.3706], ["N", 0.0, 0.8333, 0.3706], ["N", 1.0, 0.3333, 0.3706], ["H", 0.3333, 1.0, 0.3484], ["H", 0.1667, 0.1667, 0.3484], ["H", 0.3333, 0.5, 0.3484], ["H", 0.5, 0.8333, 0.3484], ["H", 0.6667, 0.6667, 0.3484], ["H", 0.6667, 0.1667, 0.3484], ["H", 0.8333, 0.5, 0.3484], ["H", 0.0, 0.8333, 0.3484], ["H", 1.0, 0.3333, 0.3484], ["Ga", 0.0012, 0.4968, 0.005], ["Ga", 0.1575, 0.8282, 0.999], ["Ga", 0.994, 0.9936, 0.9988], ["Ga", 0.1646, 0.34, 0.9999], ["Ga", 0.3363, 0.6681, 0.9998], ["Ga", 0.335, 0.1703, 0.997], ["Ga", 0.4948, 0.4973, 0.0008], ["Ga", 0.6629, 0.8317, 0.0019], ["Ga", 0.5011, 0.0005, 0.9985], ["Ga", 0.6673, 0.3283, 0.9995], ["Ga", 0.8278, 0.6656, 0.0023], ["Ga", 0.828, 0.1582, 0.9991], ["N", 0.1671, 0.666, 0.0135], ["N", 0.3292, 0.9984, 0.0111], ["N", 0.1642, 0.1678, 0.011], ["N", 0.3321, 0.5011, 0.0153], ["N", 0.4979, 0.8354, 0.0147], ["N", 0.5021, 0.3328, 0.0134], ["N", 0.6605, 0.6635, 0.0155], ["N", 0.832, 0.9968, 0.0146], ["N", 0.6654, 0.1628, 0.0145], ["N", 0.8335, 0.4987, 0.0136], ["N", 0.9962, 0.8317, 0.0152], ["N", 0.992, 0.3264, 0.0146], ["Ga", 0.1683, 0.668, 0.0567], ["Ga", 0.3334, 0.0003, 0.055], ["Ga", 0.1664, 0.1666, 0.0551], ["Ga", 0.3337, 0.5006, 0.0569], ["Ga", 0.4999, 0.8343, 0.0566], ["Ga", 0.5002, 0.3332, 0.0559], ["Ga", 0.6652, 0.6663, 0.0571], ["Ga", 0.8335, 0.9997, 0.0565], ["Ga", 0.6665, 0.1656, 0.0563], ["Ga", 0.8322, 0.4995, 0.0568], ["Ga", 0.9998, 0.8339, 0.0568], ["Ga", 0.9986, 0.3308, 0.0571], ["N", 0.0, 0.5, 0.0705], ["N", 0.1667, 0.8333, 0.0705], ["N", 0.0, 0.0, 0.0705], ["N", 0.1667, 0.3333, 0.0705], ["N", 0.3333, 0.6667, 0.0705], ["N", 0.3333, 0.1667, 0.0705], ["N", 0.5, 0.5, 0.0705], ["N", 0.6667, 0.8333, 0.0705], ["N", 0.5, 0.0, 0.0705], ["N", 0.6667, 0.3333, 0.0705], ["N", 0.8333, 0.6667, 0.0705], ["N", 0.8333, 0.1667, 0.0705], ["Ga", 0.0, 0.5, 0.1131], ["Ga", 0.1667, 0.8333, 0.1131], ["Ga", 0.0, 0.0, 0.1131], ["Ga", 0.1667, 0.3333, 0.1131], ["Ga", 0.3333, 0.6667, 0.1131], ["Ga", 0.3333, 0.1667, 0.1131], ["Ga", 0.5, 0.5, 0.1131], ["Ga", 0.6667, 0.8333, 0.1131], ["Ga", 0.5, 0.0, 0.1131], ["Ga", 0.6667, 0.3333, 0.1131], ["Ga", 0.8333, 0.6667, 0.1131], ["Ga", 0.8333, 0.1667, 0.1131], ["N", 0.1667, 0.6667, 0.127], ["N", 0.3333, 1.0, 0.127], ["N", 0.1667, 0.1667, 0.127], ["N", 0.3333, 0.5, 0.127], ["N", 0.5, 0.8333, 0.127], ["N", 0.5, 0.3333, 0.127], ["N", 0.6667, 0.6667, 0.127], ["N", 0.8333, 1.0, 0.127], ["N", 0.6667, 0.1667, 0.127], ["N", 0.8333, 0.5, 0.127], ["N", 0.0, 0.8333, 0.127], ["N", 1.0, 0.3333, 0.127], ["Ga", 0.1667, 0.6667, 0.1696], ["Ga", 0.3333, 1.0, 0.1696], ["Ga", 0.1667, 0.1667, 0.1696], ["Ga", 0.3333, 0.5, 0.1696], ["Ga", 0.5, 0.8333, 0.1696], ["Ga", 0.5, 0.3333, 0.1696], ["Ga", 0.6667, 0.6667, 0.1696], ["Ga", 0.8333, 1.0, 0.1696], ["Ga", 0.6667, 0.1667, 0.1696], ["Ga", 0.8333, 0.5, 0.1696], ["Ga", 0.0, 0.8333, 0.1696], ["Ga", 1.0, 0.3333, 0.1696], ["N", 0.0, 0.5, 0.1835], ["N", 0.1667, 0.8333, 0.1835], ["N", 0.0, 0.0, 0.1835], ["N", 0.1667, 0.3333, 0.1835], ["N", 0.3333, 0.6667, 0.1835], ["N", 0.3333, 0.1667, 0.1835], ["N", 0.5, 0.5, 0.1835], ["N", 0.6667, 0.8333, 0.1835], ["N", 0.5, 0.0, 0.1835], ["N", 0.6667, 0.3333, 0.1835], ["N", 0.8333, 0.6667, 0.1835], ["N", 0.8333, 0.1667, 0.1835], ["Ga", 0.0, 0.5, 0.2261], ["Ga", 0.1667, 0.8333, 0.2261], ["Ga", 0.0, 0.0, 0.2261], ["Ga", 0.1667, 0.3333, 0.2261], ["Ga", 0.3333, 0.6667, 0.2261], ["Ga", 0.3333, 0.1667, 0.2261], ["Ga", 0.5, 0.5, 0.2261], ["Ga", 0.6667, 0.8333, 0.2261], ["Ga", 0.5, 0.0, 0.2261], ["Ga", 0.6667, 0.3333, 0.2261], ["Ga", 0.8333, 0.6667, 0.2261], ["Ga", 0.8333, 0.1667, 0.2261], ["N", 0.1667, 0.6667, 0.24], ["N", 0.3333, 1.0, 0.24], ["N", 0.1667, 0.1667, 0.24], ["N", 0.3333, 0.5, 0.24], ["N", 0.5, 0.8333, 0.24], ["N", 0.5, 0.3333, 0.24], ["N", 0.6667, 0.6667, 0.24], ["N", 0.8333, 1.0, 0.24], ["N", 0.6667, 0.1667, 0.24], ["N", 0.8333, 0.5, 0.24], ["N", 0.0, 0.8333, 0.24], ["N", 1.0, 0.3333, 0.24], ["H", 0.3333, 1.0, 0.2622], ["H", 0.1667, 0.1667, 0.2622], ["H", 0.3333, 0.5, 0.2622], ["H", 0.5, 0.8333, 0.2622], ["H", 0.6667, 0.6667, 0.2622], ["H", 0.6667, 0.1667, 0.2622], ["H", 0.8333, 0.5, 0.2622], ["H", 0.0, 0.8333, 0.2622], ["H", 1.0, 0.3333, 0.2622], ["Ti", 0.0405, 0.7581, 0.738], ["Ti", 0.4937, 0.0262, 0.8152], ["Ti", 0.8167, 0.7824, 0.8332], ["O", 0.1125, 0.0605, 0.8648], ["O", 0.8278, 0.1281, 0.9596], ["Ti", 0.382, 0.3931, 0.768], ["O", 0.1425, 0.6718, 0.7481], ["O", 0.1596, 0.4267, 0.966], ["Ti", 0.8598, 0.0209, 0.6737], ["O", 0.0754, 0.4807, 0.8316], ["O", 0.7044, 0.8475, 0.6513], ["O", 0.9943, 0.1138, 0.9124], ["O", 0.0165, 0.1587, 0.8157], ["O", 0.5938, 0.3775, 0.8609], ["Ti", 0.1133, 0.9003, 0.8697], ["O", 0.6805, 0.9899, 0.9145], ["O", 0.383, 0.9631, 0.7147], ["O", 0.3582, 0.3455, 0.6931], ["O", 0.836, 0.6748, 0.6522], ["O", 0.1386, 0.828, 0.6481], ["O", 0.3639, 0.2099, 0.958], ["Ti", 0.4766, 0.1739, 0.8716], ["O", 0.4648, 0.1623, 0.8307], ["O", 0.982, 0.7824, 0.84], ["O", 0.8843, 0.6986, 0.7566], ["O", 0.975, 0.5121, 0.6497], ["O", 0.8624, 0.2541, 0.8029], ["O", 0.7463, 0.8644, 0.8591], ["O", 0.3559, 0.2298, 0.8939], ["O", 0.5759, 0.5222, 0.7592], ["O", 0.5944, 0.2172, 0.9056], ["Ti", 0.86, 0.5144, 0.6752], ["Ti", 0.1757, 0.5256, 0.7417], ["O", 0.3401, 0.6328, 0.6502], ["Ti", 0.529, 0.3555, 0.6716], ["O", 0.9083, 0.0884, 0.7571], ["Ti", 0.503, 0.8572, 0.9348], ["Ti", 0.0646, 0.0913, 0.7398], ["O", 0.353, 0.8652, 0.8266], ["Ti", 0.9786, 0.4956, 0.9055], ["O", 0.8417, 0.3759, 0.6996], ["Ti", 0.5764, 0.6985, 0.8782], ["O", 0.2758, 0.3668, 0.9206], ["O", 0.8634, 0.1419, 0.6481], ["O", 0.1554, 0.7255, 0.8655], ["Ga", 0.6204, 0.4158, 0.7346], ["O", 0.3637, 0.1945, 0.6501], ["Ga", 0.7564, 0.5739, 0.7817], ["O", 0.3827, 0.8469, 0.9092], ["O", 0.0871, 0.7823, 0.962], ["O", 0.457, 0.2573, 0.7466], ["Ga", 0.8843, 0.3989, 0.7807], ["O", 0.3071, 0.9906, 0.8739], ["O", 0.7918, 0.0809, 0.7023], ["Ti", 0.0336, 0.857, 0.6726], ["Ga", 0.5265, 0.4568, 0.8339], ["Ti", 0.6433, 0.6633, 0.9419], ["O", 0.4976, 0.6742, 0.9163], ["Ti", 0.2083, 0.2024, 0.6752], ["O", 0.8474, 0.845, 0.6936], ["Ti", 0.1582, 0.2072, 0.8901], ["O", 0.9859, 0.3787, 0.7489], ["O", 0.6916, 0.3025, 0.9613], ["O", 0.8436, 0.1709, 0.8602], ["O", 0.6828, 0.3796, 0.6496], ["O", 0.4738, 0.5052, 0.9608], ["Ti", 0.6872, 0.0017, 0.8573], ["Ti", 0.7277, 0.5026, 0.8878], ["Ti", 0.2774, 0.5269, 0.9373], ["O", 0.6694, 0.4971, 0.6976], ["O", 0.8883, 0.4884, 0.8687], ["Ti", 0.8458, 0.0002, 0.9337], ["O", 0.5013, 0.8012, 0.8646], ["O", 0.5286, 0.6553, 0.6947], ["O", 0.6026, 0.4886, 0.9173], ["O", 0.0131, 0.0027, 0.6502], ["O", 0.7859, 0.6548, 0.9633], ["Ti", 0.3587, 0.5303, 0.6776], ["O", 0.7424, 0.4161, 0.7628], ["O", 0.1316, 0.3163, 0.8665], ["O", 0.4547, 0.0266, 0.7764], ["O", 0.8718, 0.3249, 0.918], ["O", 0.5179, 0.5095, 0.6507], ["O", 0.3, 0.5064, 0.7638], ["O", 0.675, 0.1714, 0.7408], ["O", 0.7842, 0.8007, 0.919], ["Ti", 0.6921, 0.7043, 0.6765], ["O", 0.6903, 0.6049, 0.8159], ["Ti", 0.4826, 0.1043, 0.7415], ["O", 0.0526, 0.1413, 0.7003], ["Ti", 0.9571, 0.7813, 0.9389], ["O", 0.8929, 0.5894, 0.9188], ["O", 0.5325, 0.009, 0.9586], ["Ti", 0.3536, 0.8456, 0.8679], ["O", 0.36, 0.6999, 0.9601], ["O", 0.8359, 0.8933, 0.8037], ["O", 0.6648, 0.0047, 0.8171], ["O", 0.3999, 0.3732, 0.8053], ["O", 0.9567, 0.9465, 0.9598], ["Ti", 0.835, 0.2376, 0.7226], ["Ti", 0.0131, 0.5962, 0.8391], ["O", 0.2099, 0.2346, 0.7543], ["Ti", 0.6965, 0.19, 0.934], ["O", 0.1612, 0.5497, 0.9138], ["Ti", 0.4206, 0.3342, 0.9291], ["O", 0.5439, 0.0403, 0.8631], ["O", 0.4635, 0.9931, 0.6513], ["O", 0.099, 0.9453, 0.7417], ["O", 0.9881, 0.6983, 0.6985], ["O", 0.0534, 0.8645, 0.9062], ["O", 0.5164, 0.2101, 0.6944], ["O", 0.9114, 0.5511, 0.8037], ["O", 0.6485, 0.8188, 0.9619], ["O", 0.1987, 0.3301, 0.6508], ["Ti", 0.3814, 0.0375, 0.6796], ["O", 0.4687, 0.5458, 0.859], ["Ti", 0.8562, 0.0722, 0.7952], ["Ti", 0.9972, 0.2846, 0.8379], ["O", 0.7384, 0.6479, 0.8715], ["O", 0.1962, 0.0169, 0.687], ["O", 0.227, 0.5123, 0.7052]]}, "definitions": "The barrier for holes is the channel's valence edge less the insulator's, and that for electrons is the insulator's conduction edge less the channel's. By our own rule, the glass's valence edge passes over one filled level for every 20 anions, which in oxides usually puts it 0.2 to 0.7 eV under the highest, and with nitrogen can put it further. Its conduction edge passes over up to as many empty levels that are spread over fewer than ten atoms.", "run_times": ["r²SCAN and HSE06 on the channel's crystal (4 atoms): 11 s on 16 vCPUs (Intel Xeon).", "melt, quench and vibrations of the glass with PET-MAD, 6 runs (106 atoms): 951 to 2,328 s each on 4 vCPUs (AMD EPYC, Intel Xeon).", "r²SCAN relaxation of the glass in the DFT code, 6 runs (106 atoms): 289 to 1,192 s each on 16 vCPUs (AMD EPYC, Intel Xeon).", "levels of the glass in the DFT code, once with HSE06 and twice with dielectric-dependent PBE0, 6 runs (106 atoms): 273 to 682 s each on 16 vCPUs (AMD EPYC, Intel Xeon).", "melt and quench of the insulator on the channel with PET-MAD, 10 runs (289 atoms): 696 to 1,691 s each on 16 vCPUs (AMD EPYC, Intel Xeon).", "r²SCAN relaxation of the stack in the DFT code, 10 runs (379 atoms): 372 to 1,015 s each on 16 vCPUs (AMD EPYC, Intel Xeon)."]}